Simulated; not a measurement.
{"formula": "Ga4AsP3", "space_group": "P-43m", "property": "point defect", "of": {"defect": "O on As's site"}, "method": {"name": "DD-RSH-CAM supercell at one k-point, with the atoms held where r²SCAN left them after a search in PBEsol, and corrected for its size", "program": "VASP 6.6.1, with our DFT code for the band gap and the permittivities, and pydefect 0.10.1 for the correction", "known_error": "Seventeen donors' levels were 0.19 eV from measured ones on average, but the six deeper than 0.1 eV were 0.4 off and the worst 1.7."}, "notes": ["VASP then ran DD-RSH-CAM on four of the defect's structures and on the perfect cell, with the atoms held. Those are the states that were stable in r²SCAN or might become so, and the hybrid hasn't tested any other charge. The valence-band top is the perfect cell's highest level, moved by r²SCAN's step from its k-point to the true top, and the gap of 2.0 eV is DD-RSH-CAM's by our DFT code. DD-RSH-CAM's share of exact exchange falls from 100% at short range to 10% at long range, which is the inverse of the crystal's electronic permittivity, and is half way between at 0.4 Å.", "Only the nearest neighbours are listed, so longer bonds may be left out.", "The remaining notes are on the crystal's structure and ground state.", "The gap in r²SCAN is typically 20 to 30% too narrow, by our tests."], "values": {"host_band_gap_eV": 1.96, "stable_charges": [1, -1], "further_charges_may_be_stable": true, "transition_levels": [{"charges": "+1/-1", "above_valence_band_eV": 1.39, "below_conduction_band_eV": 0.57}]}, "structure": {"cell": {"a": 5.505}, "sites": [["Ga", "4e", 0.2542, 0.2542, 0.2542], ["As", "1a", 0, 0, 0], ["P", "3c", 0, 0.5, 0.5]], "relaxed_in": "r²SCAN", "starting_structure": "an ordered model of a disordered alloy, made by putting other elements into a structure from the Materials Project or the Crystallography Open Database and relaxing it with the learned potential PET-OMat"}, "ground_state": {"method": "r²SCAN", "program": "our DFT code", "energy_above_hull_meV_per_atom": 6, "magnetic_order": "none"}, "notes_on_the_results": {"notes": ["Charges from +1 to −3 were calculated, in a supercell of 48 atoms whose images lie 9.5 Å apart. There, at one mean-value k-point, away from Γ, VASP relaxed 15 defect structures with PBEsol, and then, with r²SCAN, the best at each charge that the defect held. A relaxation stops, often at its first step in the second functional, once it is predicted to gain under 4 meV more in the first or 8 meV in the second, and that gain is counted. One that runs out of steps may have up to 50 meV left. The size correction (after Kumagai and Oba) uses a static permittivity of 11.8.", "As the Fermi level rises through the gap, the defect's charge goes from +1 to −1. (+1/−1) lies 1.39 eV above the valence-band top and 0.57 eV below the conduction-band bottom. It takes more than one electron at once, but there the charge 0 lies 0.03 eV higher, so near that a negative U isn't shown.", "Counting from the valence-band top, the study from r²SCAN's energies, in HSE06's gap of 1.9 eV, has (+1/−1) at 1.29 eV. That puts (+1/−1) 0.65 eV below HSE06's conduction-band bottom.", "At a charge of +1, it has 4 Ga at 2.17 Å, where As had 4 Ga at 2.42 Å. At a charge of −1, it has 3 Ga at 1.93 to 2.14 Å, where As had 4 Ga at 2.42 Å, and lies 0.7 Å off the site, and one Ga atom has moved 0.8 Å towards the defect's site."]}, "run_times": {"this_property": ["Our DFT code, r²SCAN DFPT permittivity and Born charges with their ground state (8 atoms, 5×5×5 k-mesh, 7×7×7 k-mesh for the density and further k-points of its own for the field's response): 62 s on 4 vCPUs (AMD EPYC).", "Our DFT code, RPA@r²SCAN dielectric matrix at one q-point with its ground state (8 atoms, 4 k-points, 696 empty bands, 150 eV screening cutoff): 9 s on 16 vCPUs (AMD EPYC).", "Our DFT code, DD-RSH-CAM single point (8 atoms, 54 k-points): 15 s on 16 vCPUs (AMD EPYC).", "Our DFT code, DD-RSH-CAM's screened stand-in single point with band energies (8 atoms, 54 k-points, bands at 1 k-point): 26 s on 16 vCPUs (AMD EPYC).", "Our DFT code, r²SCAN single point (8 atoms, 54 k-points): 8 s on 4 vCPUs (AMD EPYC).", "Our DFT code, HSE06 single point with band energies (8 atoms, 54 k-points, bands at 1 k-point): 14 s on 16 vCPUs (AMD EPYC).", "Our DFT code, r²SCAN single point with band energies (8 atoms, 108 k-points, bands at 4 k-points): 9 s on 4 vCPUs (AMD EPYC).", "Our DFT code, r²SCAN DFPT Γ-point phonons, permittivity and Born charges with their ground state (8 atoms, 5×5×5 k-mesh, 7×7×7 k-mesh for the density and further k-points of its own for the field's response): 32 s on 16 vCPUs (AMD EPYC).", "pydefect, finite-size charge corrections, 19 runs: 2 to 3 s each on 4 vCPUs (AMD EPYC), summing to 39 s.", "Its runs, timed or not, include those on the perfect crystal, and the semilocal search for the defect's structures."]}}